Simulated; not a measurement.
{"formula": "Rb2BaMo2O8", "space_group": "R-3m", "property": "infrared spectrum", "method": {"name": "r²SCAN, from the harmonic vibrations at Γ and the Born charges", "program": "dft", "known_error": "In our tests of r²SCAN on 200 measured infrared and Raman lines of 41 crystals, half of the frequencies were within 1.6% and nine in ten within 7%, soft ones worst, but no intensity was compared with a measurement."}, "notes": ["By symmetry, the optical modes are 5A1g + 6Eg, seen in Raman spectra alone; 5A2u + 6Eu, seen in infrared spectra alone; and A1u + A2g, seen in neither.", "Only a few kinds of bond are examined in naming a mode's motion, so it may also stretch others.", "The lines are at their harmonic, transverse frequencies, and a negative one is imaginary. Stability away from Γ wasn't calculated. Intensities are areas, averaged over directions and for a mole of the formula as it's written. A relative one has the largest as 100, and is null where symmetry forbids the line. Brackets give the direction of the field that is absorbed. Only the main shares of the kinetic energy are given.", "The remaining notes are on the crystal's structure and ground state.", "In a wide-gap oxide of Ti, V, Nb, Ta, Mo or W, the gap in r²SCAN is typically 0 to 15% below the measured edge of absorption, by our tests."], "caution": "Some of these results are doubtful; see the notes after them.", "structure": {"cell": {"a": 6.072, "c": 22.213}, "sites": [["Rb", "6c", 0, 0, 0.1965], ["Ba", "3a", 0, 0, 0], ["Mo", "6c", 0, 0, 0.4013], ["O", "6c", 0, 0, 0.3221], ["O", "18h", 0.1597, 0.8403, 0.5733]], "relaxed_in": "r²SCAN", "starting_structure": "a calculated one from the Materials Cloud three-dimensional crystals database, as copied in the data set Massive Atomic Diversity"}, "values": {"infrared_active_lines": 11, "strongest_line_cm-1": null, "as_calculated_for_the_unstable_structure": {"strongest_line_cm-1": 829, "its_intensity_km_per_mol": 3469, "total_intensity_km_per_mol": 5720, "highest_polar_longitudinal_frequency_cm-1": 931, "lines": [{"frequency_cm-1": -40, "symmetry": "Eu (⊥ c)", "relative_intensity": 3, "raman_active": false, "kinetic_energy": "O 51%, Ba 43%"}, {"frequency_cm-1": 75, "symmetry": "Eg", "relative_intensity": null, "raman_active": true, "kinetic_energy": "O 51%, Mo 49%", "motion": "shifts MoO₄ groups"}, {"frequency_cm-1": 76, "symmetry": "Eu (⊥ c)", "relative_intensity": 4, "raman_active": false, "kinetic_energy": "Rb 70%"}, {"frequency_cm-1": 83, "symmetry": "Eg", "relative_intensity": null, "raman_active": true, "kinetic_energy": "Rb 99%"}, {"frequency_cm-1": 90, "symmetry": "A1g", "relative_intensity": null, "raman_active": true, "kinetic_energy": "Rb 69%, Mo 22%"}, {"frequency_cm-1": 92, "symmetry": "A2g", "relative_intensity": null, "raman_active": false, "kinetic_energy": "O 100%", "motion": "turns MoO₄ groups"}, {"frequency_cm-1": 98, "symmetry": "A1u", "relative_intensity": null, "raman_active": false, "kinetic_energy": "O 100%", "motion": "turns MoO₄ groups"}, {"frequency_cm-1": 120, "symmetry": "Eg", "relative_intensity": null, "raman_active": true, "kinetic_energy": "O 88%", "motion": "turns MoO₄ groups"}, {"frequency_cm-1": 123, "symmetry": "A2u (∥ c)", "relative_intensity": 0, "raman_active": false, "kinetic_energy": "Ba 64%, Rb 35%"}, {"frequency_cm-1": 128, "symmetry": "A2u (∥ c)", "relative_intensity": 4, "raman_active": false, "kinetic_energy": "Rb 37%, Mo 32%, O 16%"}, {"frequency_cm-1": 128, "symmetry": "A1g", "relative_intensity": null, "raman_active": true, "kinetic_energy": "Mo 47%, Rb 31%, O 22%", "motion": "shifts MoO₄ groups"}, {"frequency_cm-1": 138, "symmetry": "Eu (⊥ c)", "relative_intensity": 7, "raman_active": false, "kinetic_energy": "O 59%, Ba 31%"}, {"frequency_cm-1": 313, "symmetry": "Eg", "relative_intensity": null, "raman_active": true, "kinetic_energy": "O 99%", "motion": "bends MoO₄ groups"}, {"frequency_cm-1": 316, "symmetry": "Eu (⊥ c)", "relative_intensity": 6, "raman_active": false, "kinetic_energy": "O 77%, Mo 23%", "motion": "bends MoO₄ groups"}, {"frequency_cm-1": 326, "symmetry": "Eu (⊥ c)", "relative_intensity": 0, "raman_active": false, "kinetic_energy": "O 100%", "motion": "bends MoO₄ groups"}, {"frequency_cm-1": 334, "symmetry": "A2u (∥ c)", "relative_intensity": 7, "raman_active": false, "kinetic_energy": "O 82%, Mo 17%", "motion": "bends MoO₄ groups"}, {"frequency_cm-1": 348, "symmetry": "Eg", "relative_intensity": null, "raman_active": true, "kinetic_energy": "O 83%, Mo 17%", "motion": "bends MoO₄ groups"}, {"frequency_cm-1": 378, "symmetry": "A1g", "relative_intensity": null, "raman_active": true, "kinetic_energy": "O 89%", "motion": "bends MoO₄ groups"}, {"frequency_cm-1": 828, "symmetry": "Eg", "relative_intensity": null, "raman_active": true, "kinetic_energy": "O 79%, Mo 21%", "motion": "stretches Mo–O antisymmetrically"}, {"frequency_cm-1": 829, "symmetry": "Eu (⊥ c)", "relative_intensity": 100, "raman_active": false, "kinetic_energy": "O 78%, Mo 21%", "motion": "stretches Mo–O antisymmetrically"}, {"frequency_cm-1": 860, "symmetry": "A2u (∥ c)", "relative_intensity": 31, "raman_active": false, "kinetic_energy": "O 82%, Mo 17%", "motion": "stretches Mo–O antisymmetrically"}, {"frequency_cm-1": 864, "symmetry": "A1g", "relative_intensity": null, "raman_active": true, "kinetic_energy": "O 79%, Mo 21%", "motion": "stretches Mo–O antisymmetrically"}, {"frequency_cm-1": 916, "symmetry": "A1g", "relative_intensity": null, "raman_active": true, "kinetic_energy": "O 100%", "motion": "stretches Mo–O symmetrically"}, {"frequency_cm-1": 920, "symmetry": "A2u (∥ c)", "relative_intensity": 3, "raman_active": false, "kinetic_energy": "O 99%", "motion": "stretches Mo–O symmetrically"}]}}, "ground_state": {"method": "r²SCAN", "program": "dft", "energy_above_hull_meV_per_atom": 0, "magnetic_order": "none"}, "notes_on_the_results": {"notes": ["No line or strength counts as a value, since the structure is unstable.", "The Born charges, as means over directions and each element's atoms, are 1.39 for Rb, 2.74 for Ba, 3.44 for Mo and −1.55 for O. A line's dipole needn't follow from the mean Born charges, since their principal values run from −2.94 to −0.82 for O.", "An imaginary frequency means that in r²SCAN the crystal would distort along that vibration. Moving the atoms along the vibration at 40i cm⁻¹ would lower the space group to Cm or C2, or further, depending on how its components are combined."]}, "run_times": {"this_property": ["r²SCAN DFPT Γ-point phonons, permittivity and Born charges with their ground state (13 atoms, 49 k-points, further k-points of its own for the field's response): 19 s on 16 vCPUs (AMD EPYC)."]}}